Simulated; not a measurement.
{"formula": "Y2Ni4GaSn3", "space_group": "P-4m2", "property": "Mössbauer parameters", "of": {"nucleus": "119Sn"}, "method": {"name": "r²SCAN", "program": "dft", "known_error": "In our tests its isomer shifts missed 27 measured ones by 0.12 mm/s on average, and its splittings were typically a quarter off, and too large for tin(II)."}, "notes": ["The parameters are for atoms at rest. Velocities are for the γ ray of 23.87 keV. The splitting has the sign of eQVzz, for the excited level's tabulated quadrupole moment Q of −132 mb (Stone, IAEA, INDC(NDS)-0833, 2021). A site's number counts its element's sites in the structure's order.", "The isomer shift is against CaSnO₃ or SnO₂, from the density at the nucleus by a straight line that is fitted to the measured shifts of 27 sites. How well it ranks similar crystals hasn't been tested.", "Spin–orbit coupling is left out, which can move the gradients at and beside Sn. In our tests it moved some heavy elements' by next to nothing, and Bi's in Bi₂Se₃ by over half."], "values": {"sites": {"Sn1": {"isomer_shift_mm_per_s": 1.58, "quadrupole_splitting_mm_per_s": 0.63, "Vzz_1e21_V_per_m2": -7.57, "asymmetry": 0, "Vzz_axis": "along c"}, "Sn2": {"isomer_shift_mm_per_s": 1.64, "quadrupole_splitting_mm_per_s": -0.01, "Vzz_1e21_V_per_m2": 0.121, "asymmetry": 0.47, "Vzz_axis": "at right angles to c"}}, "mean_isomer_shift_mm_per_s": 1.62}, "structure": {"cell": {"a": 4.233, "c": 10.212}, "sites": [["Y", "2g", 0, 0.5, 0.2523], ["Ni", "1a", 0, 0, 0], ["Ni", "1b", 0.5, 0.5, 0], ["Ni", "2g", 0, 0.5, 0.6264], ["Ga", "1c", 0.5, 0.5, 0.5], ["Sn", "1d", 0, 0, 0.5], ["Sn", "2g", 0, 0.5, 0.8676]], "relaxed_in": "r²SCAN", "starting_structure": "a guess, made by putting other elements into a known structure and scaling its cell"}, "ground_state": {"method": "r²SCAN", "program": "dft", "energy_above_hull_meV_per_atom": 24, "magnetic_order": "none"}, "notes_on_the_results": {"notes": ["By Löwdin's projections, Sn1's valence shell holds 1.29 s and 2.98 p electrons, of which the p orbital along the axis of Vzz holds 1.11 electrons, and the two across it 0.94 each on average; Sn2's valence shell holds 1.40 s and 3.21 p electrons, of which the p orbital along the axis of Vzz holds 1.09 electrons, and the two across it 1.06 each on average. These counts move charge from anions to cations, so they compare only between sites with like neighbours, and to about 0.03 electron. In our tests an imbalance of under 0.2 electron followed the gradient poorly. In a few test crystals an s electron was worth about +3.6 mm/s of shift, and a p electron −0.4."]}, "run_times": {"this_property": ["r²SCAN single point with electric field gradients (10 atoms, 2,250 k-points): 42 s on 16 vCPUs (AMD EPYC).", "r²SCAN single point with electric field gradients (10 atoms, 1,024 k-points): 1.9 min on 4 vCPUs (Intel Xeon).", "r²SCAN single point (10 atoms, 486 k-points): 94 s on 4 vCPUs (Intel Xeon).", "Together these used 25 vCPU-minutes."]}}